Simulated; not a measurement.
{"series": "SiClN(CH3)2* → SiN(CH3)2* + Cl*, on the clean faces of conductors", "what_changes": "the face", "about": "These values are gathered from the members' own records, and the series may have further members that aren't given here. A pair of members is compared in the methods that have both. The methods disagree on it if two put it in opposite orders, each by more than any stated margin, and it's otherwise too close to tell if one is within that margin. Signs are counted likewise. A percentage is null where the mean size is within the margin. Agreement between methods doesn't show that they're right.", "quantities": [{"quantity": "the reaction's energy, in eV", "methods_and_checks": ["Plane-wave PAW DFT. rev-vdW-DF2 made the structures and vibrations, from starts that learned potentials proposed, and r²SCAN+rVV10, optB88-vdW and RPBE are single points on those structures. optB88-vdW is close kin to rev-vdW-DF2, so their agreement shows little, and RPBE has no dispersion, so it binds large fragments too weakly. A star marks what is adsorbed. Each fragment is alone in its cell on a clean face, where a film that grows is crowded and rough. Energies are electronic, with no zero-point energy unless they say so. Against 9 binding energies of H, O and small molecules on Ru, Rh and Ir, derived from measurements, the mean absolute error was 0.33 eV (29% of the mean size) in rev-vdW-DF2, 0.49 (43%) in r²SCAN+rVV10, 0.33 (29%) in optB88-vdW and 0.29 (25%) in RPBE. In rev-vdW-DF2, all of them were too strong. RPBE's error is mostly that of NH₃ and two alkanes, which it binds too weakly or not at all. In rev-vdW-DF2, 7 differences between them of over 0.2 eV (0.61 on average) were 25% off, and 100% had the right sign. So rev-vdW-DF2 missed our pass mark (0.2 eV and 25%, with differences under 50% off and 85% right in sign). Trends between faces are barely tested. No measured case had a halogen, a precursor or a large ligand, or was on Mo or a compound."], "members": [{"member": "C49-TiSi₂(021)", "rev-vdW-DF2": -0.47, "r²SCAN+rVV10": -0.52, "optB88-vdW": -0.41, "RPBE": -0.55}, {"member": "C54-TiSi₂(111)", "rev-vdW-DF2": 0.33, "r²SCAN+rVV10": 0.4, "optB88-vdW": 0.41, "RPBE": 0.32}, {"member": "CoSi(100)", "rev-vdW-DF2": 0.38, "r²SCAN+rVV10": 0.52, "optB88-vdW": 0.38, "RPBE": 0.37}, {"member": "CoSi₂(110)", "rev-vdW-DF2": -0.28, "r²SCAN+rVV10": -0.46, "optB88-vdW": -0.2, "RPBE": -0.59}, {"member": "CoSi₂(111)", "rev-vdW-DF2": 0.3, "r²SCAN+rVV10": 0.07, "optB88-vdW": 0.45, "RPBE": -0.01}, {"member": "CsCl-type RuSi(110)", "rev-vdW-DF2": 0.56, "r²SCAN+rVV10": 0.53, "optB88-vdW": 0.66, "RPBE": 0.38}, {"member": "HfSi(210)", "rev-vdW-DF2": -0.32, "r²SCAN+rVV10": -0.26, "optB88-vdW": -0.37, "RPBE": -0.26}, {"member": "IrSi(011)", "rev-vdW-DF2": 0.38, "r²SCAN+rVV10": 0.46, "optB88-vdW": 0.39, "RPBE": 0.37}, {"member": "MnP-type RhSi(011)", "rev-vdW-DF2": 0.35, "r²SCAN+rVV10": 0.45, "optB88-vdW": 0.3, "RPBE": 0.31}, {"member": "Mo₃Si(110)", "rev-vdW-DF2": 0.28, "r²SCAN+rVV10": 0.35, "optB88-vdW": 0.39, "RPBE": 0.38}, {"member": "Mo₅Si₃(110)", "rev-vdW-DF2": -0.53, "r²SCAN+rVV10": -0.58, "optB88-vdW": -0.51, "RPBE": -0.55}, {"member": "NbSi₂(10-12)", "rev-vdW-DF2": -0.29, "r²SCAN+rVV10": -0.33, "optB88-vdW": -0.27, "RPBE": -0.6}, {"member": "NiSi(010)", "rev-vdW-DF2": 0.09, "r²SCAN+rVV10": 0.07, "optB88-vdW": 0.12, "RPBE": 0.19}, {"member": "NiSi(111)", "note": "SiClN(CH3)2* moves an atom of the slab by 0.79 Å, so it doesn't simply lie on the face as that was cut.", "rev-vdW-DF2": -0.33, "r²SCAN+rVV10": -0.46, "optB88-vdW": -0.23, "RPBE": -0.43}, {"member": "NiSi₂(111)", "rev-vdW-DF2": -0.19, "r²SCAN+rVV10": -0.17, "optB88-vdW": -0.2, "RPBE": -0.19}, {"member": "PtSi(011)", "rev-vdW-DF2": -0.18, "r²SCAN+rVV10": -0.14, "optB88-vdW": -0.21, "RPBE": -0.15}, {"member": "ScSi(010)", "rev-vdW-DF2": -1.55, "r²SCAN+rVV10": -1.64, "optB88-vdW": -1.6, "RPBE": -1.57}, {"member": "TaSi₂(10-12)", "rev-vdW-DF2": -0.1, "r²SCAN+rVV10": -0.17, "optB88-vdW": -0.08, "RPBE": -0.28}, {"member": "TiSi(210)", "rev-vdW-DF2": -0.06, "r²SCAN+rVV10": 0.05, "optB88-vdW": -0.1, "RPBE": 0.06}, {"member": "Ti₅Si₃(0001)", "note": "SiClN(CH3)2* has no spin in r²SCAN+rVV10, which would make the slab a stronger magnet. Its energy includes rev-vdW-DF2's change with spin less the clean slab's, of -0.01 eV. SiClN(CH3)2* had the program's warning on its electronic state: unconfirmed state. SiN(CH3)2* has no spin in r²SCAN+rVV10, which would make the slab a stronger magnet. Its energy includes rev-vdW-DF2's change with spin less the clean slab's, of -0.01 eV. SiN(CH3)2* had the program's warning on its electronic state: unconfirmed state. Cl* has no spin in r²SCAN+rVV10, which would make the slab a stronger magnet. Its energy includes rev-vdW-DF2's change with spin less the clean slab's, of -0.03 eV. Cl* had the program's warning on its electronic state: unconfirmed state.", "rev-vdW-DF2": -0.94, "r²SCAN+rVV10": -0.95, "optB88-vdW": -0.89, "RPBE": -0.78}, {"member": "ZrSi₂(021)", "rev-vdW-DF2": -0.82, "r²SCAN+rVV10": -0.86, "optB88-vdW": -0.73, "RPBE": -1.02}, {"member": "hexagonal MoSi₂(10-11)", "rev-vdW-DF2": -0.22, "r²SCAN+rVV10": -0.34, "optB88-vdW": -0.24, "RPBE": -0.41}, {"member": "tetragonal MoSi₂(110)", "rev-vdW-DF2": -0.07, "r²SCAN+rVV10": 0.07, "optB88-vdW": -0.08, "RPBE": 0.09}, {"member": "tetragonal MoSi₂(112)", "rev-vdW-DF2": -0.08, "r²SCAN+rVV10": 0.03, "optB88-vdW": -0.08, "RPBE": -0.19}, {"member": "tetragonal WSi₂(112)", "rev-vdW-DF2": -0.15, "r²SCAN+rVV10": -0.09, "optB88-vdW": -0.14, "RPBE": -0.26}, {"member": "δ-Ni₂Si(100)", "rev-vdW-DF2": 0.09, "r²SCAN+rVV10": 0.09, "optB88-vdW": 0.11, "RPBE": -0.03}], "agreement": {"margin": 0.05, "all methods but RPBE": {"on_each_member's_sign": {"agree": 23, "disagree": 1, "too_close_to_tell": 2}, "on_each_pair's_order": {"agree": 268, "disagree": 11, "too_close_to_tell": 46}}, "all methods": {"on_each_member's_sign": {"agree": 21, "disagree": 2, "too_close_to_tell": 3}, "on_each_pair's_order": {"agree": 256, "disagree": 22, "too_close_to_tell": 47}}, "r²SCAN+rVV10 against rev-vdW-DF2": {"on_each_member's_sign": {"agree": 23, "disagree": 1, "too_close_to_tell": 2}, "on_each_pair's_order": {"agree": 281, "disagree": 1, "too_close_to_tell": 43}, "mean_difference": -0.00231, "mean_absolute_difference_as_percent_of_the_mean_size": 22.1, "mean_absolute_difference_in_changes_between_members_as_percent_of_their_mean_size": 22.0}, "optB88-vdW against rev-vdW-DF2": {"on_each_member's_sign": {"agree": 26, "disagree": 0}, "on_each_pair's_order": {"agree": 282, "disagree": 3, "too_close_to_tell": 40}, "mean_difference": 0.0265, "mean_absolute_difference_as_percent_of_the_mean_size": 13.0, "mean_absolute_difference_in_changes_between_members_as_percent_of_their_mean_size": 12.5}, "RPBE against rev-vdW-DF2": {"on_each_member's_sign": {"agree": 22, "disagree": 2, "too_close_to_tell": 2}, "on_each_pair's_order": {"agree": 270, "disagree": 10, "too_close_to_tell": 45}, "mean_difference": -0.0608, "mean_absolute_difference_as_percent_of_the_mean_size": 32.5, "mean_absolute_difference_in_changes_between_members_as_percent_of_their_mean_size": 31.5}}}, {"quantity": "the barrier, as the rise from the reactants to the highest of them, the top and the products, in eV", "methods_and_checks": ["Plane-wave PAW DFT. rev-vdW-DF2 made the structures and vibrations, from starts that learned potentials proposed, and r²SCAN+rVV10, optB88-vdW and RPBE are single points on those structures. optB88-vdW is close kin to rev-vdW-DF2, so their agreement shows little, and RPBE has no dispersion, so it binds large fragments too weakly. A star marks what is adsorbed. Each fragment is alone in its cell on a clean face, where a film that grows is crowded and rough. Energies are electronic, with no zero-point energy unless they say so. Against 15 barriers of small molecules on Ru, Rh, Ir and NiAl, derived from measurements (three are those of functionals that match molecular beams, one of them RPBE), the mean absolute error was 0.41 eV (46% of the mean size) in rev-vdW-DF2, 0.50 (55%) in r²SCAN+rVV10, 0.35 (39%) in optB88-vdW and 0.16 (18%) in RPBE. On average rev-vdW-DF2 put the 7 from the gas 0.56 eV (77%) too low, the 5 splittings on the surface 0.29 eV (31%) too low and the 3 recombinations 0.28 eV (22%) too high. In rev-vdW-DF2, 29 differences between them of over 0.2 eV (0.87 on average) were 58% off, and 86% had the right sign. So rev-vdW-DF2 missed our pass mark (0.2 eV and 25%, with differences under 50% off and 85% right in sign). RPBE met it. Trends between faces are barely tested. No measured case had a halogen, a precursor or a large ligand, or was on Mo or a silicide."], "members": [{"member": "C49-TiSi₂(021)", "rev-vdW-DF2": 0.56, "r²SCAN+rVV10": 0.68, "optB88-vdW": 0.55, "RPBE": 0.58}, {"member": "C54-TiSi₂(111)", "rev-vdW-DF2": 0.59, "r²SCAN+rVV10": 0.66, "optB88-vdW": 0.57, "RPBE": 0.43}, {"member": "CoSi(100)", "note": "On a rigid slab the saddle has no imaginary mode, so its lowest one is left out of the rates. ", "rev-vdW-DF2": 0.43, "r²SCAN+rVV10": 0.55, "optB88-vdW": 0.42, "RPBE": 0.37}, {"member": "CoSi₂(110)", "rev-vdW-DF2": 0.39, "r²SCAN+rVV10": 0.51, "optB88-vdW": 0.38, "RPBE": 0.12}, {"member": "CoSi₂(111)", "note": "In DFT a rough band between a minimum of the reactants and one of the products showed no saddle above both, so the top is the highest minimum on it.", "rev-vdW-DF2": 0.7, "r²SCAN+rVV10": 0.72, "optB88-vdW": 0.69, "RPBE": 0.44}, {"member": "CsCl-type RuSi(110)", "rev-vdW-DF2": 0.8, "r²SCAN+rVV10": 0.82, "optB88-vdW": 0.85, "RPBE": 0.62}, {"member": "HfSi(210)", "rev-vdW-DF2": 0.07, "r²SCAN+rVV10": 0.2, "optB88-vdW": 0.07, "RPBE": 0.26}, {"member": "IrSi(011)", "rev-vdW-DF2": 0.69, "r²SCAN+rVV10": 0.82, "optB88-vdW": 0.72, "RPBE": 0.86}, {"member": "MnP-type RhSi(011)", "rev-vdW-DF2": 0.58, "r²SCAN+rVV10": 0.74, "optB88-vdW": 0.57, "RPBE": 0.71}, {"member": "Mo₃Si(110)", "rev-vdW-DF2": 0.6, "r²SCAN+rVV10": 0.7, "optB88-vdW": 0.57, "RPBE": 0.38}, {"member": "Mo₅Si₃(110)", "rev-vdW-DF2": 0.51, "r²SCAN+rVV10": 0.6, "optB88-vdW": 0.53, "RPBE": 0.48}, {"member": "NbSi₂(10-12)", "rev-vdW-DF2": 0.7, "r²SCAN+rVV10": 0.85, "optB88-vdW": 0.69, "RPBE": 0.58}, {"member": "NiSi(010)", "rev-vdW-DF2": 0.71, "r²SCAN+rVV10": 0.81, "optB88-vdW": 0.75, "RPBE": 0.79}, {"member": "NiSi(111)", "note": "SiClN(CH3)2* moves an atom of the slab by 0.79 Å, so it doesn't simply lie on the face as that was cut.", "rev-vdW-DF2": 0.63, "r²SCAN+rVV10": 0.63, "optB88-vdW": 0.71, "RPBE": 0.68}, {"member": "NiSi₂(111)", "rev-vdW-DF2": 0.55, "r²SCAN+rVV10": 0.7, "optB88-vdW": 0.51, "RPBE": 0.28}, {"member": "PtSi(011)", "rev-vdW-DF2": 0.77, "r²SCAN+rVV10": 0.88, "optB88-vdW": 0.74, "RPBE": 0.65}, {"member": "ScSi(010)", "note": "The saddle's mode hardly changes the reacting Si–Cl distance, so it's mainly another motion, such as a turn, a slide or an approach to the slab.", "rev-vdW-DF2": 0.02, "r²SCAN+rVV10": 0.03, "optB88-vdW": 0.02, "RPBE": 0.02}, {"member": "TaSi₂(10-12)", "rev-vdW-DF2": 0.69, "r²SCAN+rVV10": 0.84, "optB88-vdW": 0.68, "RPBE": 0.56}, {"member": "TiSi(210)", "rev-vdW-DF2": 0.09, "r²SCAN+rVV10": 0.25, "optB88-vdW": 0.08, "RPBE": 0.31}, {"member": "Ti₅Si₃(0001)", "note": "SiClN(CH3)2* has no spin in r²SCAN+rVV10, which would make the slab a stronger magnet. Its energy includes rev-vdW-DF2's change with spin less the clean slab's, of -0.01 eV. SiClN(CH3)2* had the program's warning on its electronic state: unconfirmed state. SiN(CH3)2* has no spin in r²SCAN+rVV10, which would make the slab a stronger magnet. Its energy includes rev-vdW-DF2's change with spin less the clean slab's, of -0.01 eV. SiN(CH3)2* had the program's warning on its electronic state: unconfirmed state. Cl* has no spin in r²SCAN+rVV10, which would make the slab a stronger magnet. Its energy includes rev-vdW-DF2's change with spin less the clean slab's, of -0.03 eV. Cl* had the program's warning on its electronic state: unconfirmed state. The top has no spin in r²SCAN+rVV10, which would make the slab a stronger magnet. Its energy includes rev-vdW-DF2's change with spin less the clean slab's, of -0.04 eV. The top had the program's warning on its electronic state: unconfirmed state.", "rev-vdW-DF2": 1.21, "r²SCAN+rVV10": 1.37, "optB88-vdW": 1.18, "RPBE": 1.0}, {"member": "ZrSi₂(021)", "rev-vdW-DF2": 0.18, "r²SCAN+rVV10": 0.27, "optB88-vdW": 0.19, "RPBE": 0.02}, {"member": "hexagonal MoSi₂(10-11)", "rev-vdW-DF2": 0.56, "r²SCAN+rVV10": 0.65, "optB88-vdW": 0.56, "RPBE": 0.43}, {"member": "tetragonal MoSi₂(110)", "rev-vdW-DF2": 0.37, "r²SCAN+rVV10": 0.57, "optB88-vdW": 0.37, "RPBE": 0.31}, {"member": "tetragonal MoSi₂(112)", "rev-vdW-DF2": 0.43, "r²SCAN+rVV10": 0.55, "optB88-vdW": 0.46, "RPBE": 0.42}, {"member": "tetragonal WSi₂(112)", "rev-vdW-DF2": 0.41, "r²SCAN+rVV10": 0.51, "optB88-vdW": 0.44, "RPBE": 0.4}, {"member": "δ-Ni₂Si(100)", "rev-vdW-DF2": 0.37, "r²SCAN+rVV10": 0.41, "optB88-vdW": 0.39, "RPBE": 0.25}], "agreement": {"margin": 0.05, "all methods but RPBE": {"on_each_member's_sign": {"agree": 25, "disagree": 0, "too_close_to_tell": 1}, "on_each_pair's_order": {"agree": 246, "disagree": 5, "too_close_to_tell": 74}}, "all methods": {"on_each_member's_sign": {"agree": 24, "disagree": 0, "too_close_to_tell": 2}, "on_each_pair's_order": {"agree": 212, "disagree": 30, "too_close_to_tell": 83}}, "r²SCAN+rVV10 against rev-vdW-DF2": {"on_each_member's_sign": {"agree": 25, "disagree": 0, "too_close_to_tell": 1}, "on_each_pair's_order": {"agree": 260, "disagree": 1, "too_close_to_tell": 64}, "mean_difference": 0.104, "mean_absolute_difference_as_percent_of_the_mean_size": 19.9, "mean_absolute_difference_in_changes_between_members_as_percent_of_their_mean_size": 20.7}, "optB88-vdW against rev-vdW-DF2": {"on_each_member's_sign": {"agree": 25, "disagree": 0, "too_close_to_tell": 1}, "on_each_pair's_order": {"agree": 264, "disagree": 0, "too_close_to_tell": 61}, "mean_difference": 0.00308, "mean_absolute_difference_as_percent_of_the_mean_size": 4.0, "mean_absolute_difference_in_changes_between_members_as_percent_of_their_mean_size": 10.8}, "RPBE against rev-vdW-DF2": {"on_each_member's_sign": {"agree": 24, "disagree": 0, "too_close_to_tell": 2}, "on_each_pair's_order": {"agree": 231, "disagree": 23, "too_close_to_tell": 71}, "mean_difference": -0.0638, "mean_absolute_difference_as_percent_of_the_mean_size": 24.8, "mean_absolute_difference_in_changes_between_members_as_percent_of_their_mean_size": 58.3}}}]}